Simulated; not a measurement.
{"formula": "KP4N7", "space_group": "Pnma", "property": "refractive index and optical absorption", "method": {"name": "r²SCAN by independent particles, moved to HSE06's gap, without excitons, local fields, phonons or spin–orbit coupling", "program": "dft", "known_error": "In our tests on 54 crystals with direct gaps over 1.2 eV, it missed the refractive index measured below the gap by 3% on average, while Abbe numbers were about a quarter too high, and absorption near the edge was often only half the measured."}, "notes": ["Coordinates of k are in the reciprocal axes of the conventional cell.", "The remaining notes are on the crystal's structure and ground state.", "The gap in r²SCAN is typically 20 to 30% too narrow, by our tests."], "structure": {"cell": {"a": 9.86, "b": 12.261, "c": 4.674}, "sites": [["K", "4c", 0.1522, 0.25, 0.238], ["P", "8d", 0.0883, 0.6307, 0.212], ["P", "8d", 0.1564, 0.0005, 0.7193], ["N", "4c", 0.3664, 0.25, 0.797], ["N", "8d", 0.0617, 0.1035, 0.6807], ["N", "8d", 0.1118, 0.6065, 0.8795], ["N", "8d", 0.199, 0.5424, 0.3821]], "relaxed_in": "r²SCAN", "starting_structure": "a calculated one from the Materials Project"}, "values": {"refractive_index_at_long_wavelengths": 1.93, "electronic_permittivity": 3.74, "refractive_index_at_589_nm": 1.96, "refractive_index_at_589_nm_by_polarisation": {"along a": 1.96, "along b": 1.99, "along c": 1.95}, "birefringence_at_long_wavelengths": 0.038, "birefringence_at_589_nm": 0.041, "abbe_number": 48, "onset_of_direct_absorption_at_1_per_μm_eV": 5.67, "onset_above_band_gap_eV": 0.3, "onset_of_direct_absorption_at_10_per_μm_eV": 6.4, "direct_absorption_at_589_nm_per_μm": 0, "efficiency_of_an_ideal_solar_cell_0.5_μm_thick_by_direct_absorption_percent": 0.0}, "ground_state": {"method": "r²SCAN", "program": "dft", "energy_above_hull_meV_per_atom": 0, "magnetic_order": "none"}, "notes_on_the_results": {"notes": ["Every transition is moved up by 0.89 eV, which makes the least direct gap 5.41 eV, as in HSE06. The band gap in HSE06 is 5.37 eV, and without phonons nothing is absorbed between the two.", "The transition across r²SCAN's least direct gap, at a point near k = (0, 0, 0.35), is forbidden or nearly so: its Kane energy 2|p|²/m is under 0.01 eV. The first transition at that point whose mean Kane energy is 1 eV or more lies 1.34 eV higher.", "Some polarisation reaches 1 per μm at 5.64 eV, and at 5.97 eV all of them do, a spread of 0.32 eV. By axis, it is first reached at 5.75 eV along a, 5.64 eV along b and 5.97 eV along c.", "Up to 12 eV, the mean ε₂, smoothed, has a peak of 5.1 at 9.5 eV.", "The onsets share the error of HSE06's gap. In our tests on crystals other than halides to which it gave 4 to 6 eV, HSE06 missed 14 measured band gaps by 0.4 eV on average, nearly always too narrow, and 28 edges of absorption by as much, either way."]}, "run_times": {"this_property": ["HSE06 single point with band energies (48 atoms, 8 k-points, bands at 6 k-points): 47 s on 16 vCPUs (AMD EPYC).", "r²SCAN single point with independent-particle optics, 2 runs (48 atoms, 36 k-points): 21 s (1 k-point for the optics, 84 empty bands) and 3.9 min (128 empty bands) on 16 vCPUs (AMD EPYC).", "Together these used 81 vCPU-minutes."]}}